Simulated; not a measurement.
{"formula": "RbPaN2", "space_group": "R-3m", "property": "refractive index and optical absorption", "method": {"name": "r²SCAN by independent particles, moved to HSE06's gap, without excitons, local fields, phonons or spin–orbit coupling", "program": "dft", "known_error": "In our tests on 54 crystals with direct gaps over 1.2 eV, it missed the refractive index measured below the gap by 3% on average, while Abbe numbers were about a quarter too high, and absorption near the edge was often only half the measured."}, "notes": ["If p, d or f levels of Pa form a band edge, spin–orbit coupling mixes them, which can brighten a weak or forbidden transition, though not one that parity forbids, and can shrink the spread between polarisations. r²SCAN misplaces the f levels of Pa, so the transitions from or to them are unreliable.", "The onsets share the error of HSE06's gap. In our three tests on gaps that end in an empty f level, HSE06 without spin–orbit coupling lay 0 to 1.1 eV above the measured optical gap.", "Coordinates of k are in the reciprocal axes of the conventional cell.", "The remaining notes are on the crystal's structure and ground state.", "Few compounds of Pa have been made, so a missing competing phase is likelier than usual.", "The gap in r²SCAN is typically 20 to 30% too narrow, by our tests.", "With spin–orbit coupling a gap in r²SCAN is usually too narrow, so it needn't be nearer the real one than the gap without."], "caution": "Some of these results are doubtful; see the notes after them.", "structure": {"cell": {"a": 3.608, "c": 20.133}, "sites": [["Rb", "3a", 0, 0, 0], ["Pa", "3b", 0, 0, 0.5], ["N", "6c", 0, 0, 0.2176]], "relaxed_in": "r²SCAN", "starting_structure": "a calculated one from the Alexandria database"}, "values": {"refractive_index_at_long_wavelengths": 2.37, "electronic_permittivity": 5.62, "refractive_index_at_589_nm": 2.5, "refractive_index_at_589_nm_by_polarisation": {"across c": 2.62, "along c": 2.23}, "birefringence_at_long_wavelengths": 0.33, "birefringence_at_589_nm": 0.394, "abbe_number": 13, "onset_of_direct_absorption_at_1_per_μm_eV": 3.47, "onset_above_band_gap_eV": 0.38, "onset_of_direct_absorption_at_10_per_μm_eV": 3.71, "direct_absorption_at_589_nm_per_μm": 0, "efficiency_of_an_ideal_solar_cell_0.5_μm_thick_by_direct_absorption_percent": 1.5}, "ground_state": {"method": "r²SCAN", "program": "dft", "energy_above_hull_meV_per_atom": 0, "magnetic_order": "none"}, "notes_on_the_results": {"notes": ["Every transition is moved up by 0.80 eV, which makes the least direct gap 3.31 eV, as in HSE06. The band gap in HSE06 is 3.09 eV, and without phonons nothing is absorbed between the two.", "The transition across r²SCAN's least direct gap, at the zone-boundary point k = (0, 0.5, 1), is weak: its Kane energy 2|p|²/m is 0.10 eV, as a mean over polarisations (0.14 across c and 0.00 along c). The first transition at that point whose mean Kane energy is 1 eV or more lies 1.79 eV higher.", "Some polarisation reaches 1 per μm at 3.42 eV, and at 3.53 eV all of them do, a spread of 0.11 eV. By axis, it is first reached at 3.42 eV across c and 3.53 eV along c.", "Up to 10 eV, the mean ε₂, smoothed by 0.1 eV, has peaks of 7.1 at 4.6 eV, 6.2 at 5.7 eV and 5.6 at 9.0 eV.", "Sunlight (AM1.5G) offers 1.4 mA/cm² above the band gap of 3.09 eV, of which a film 500 nm thick on a mirror, with no reflection at its front, absorbs 0.6 by direct transitions. With only the radiative loss of a perfect absorber with that gap, a film's efficiency would be 1.5%.", "Spin–orbit coupling, which is left out, narrows the least direct gap by 0.40 eV, and may move the onsets by as much. A solar cell's efficiency could be far from this one."]}, "run_times": {"this_property": ["HSE06 single point with band energies (4 atoms, 196 k-points, bands at 3 k-points): 66 s on 16 vCPUs (Intel Xeon).", "r²SCAN single point with independent-particle optics (4 atoms, 256 k-points, 44 bands, k·p interpolation between the k-points): 17 s on 4 vCPUs (Intel Xeon).", "r²SCAN single point with independent-particle optics (4 atoms, 256 k-points, 1 k-point for the optics, 20 empty bands): 6 s on 4 vCPUs (Intel Xeon).", "Together these used 19 vCPU-minutes."]}}